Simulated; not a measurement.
{"formula": "WMoTeSe2S", "space_group": "P3m1", "property": "electric field gradients and quadrupole couplings", "method": {"name": "r²SCAN+rVV10", "program": "dft", "known_error": "In our tests on 74 crystals, 83 quadrupole couplings of various elements lay typically 10% from the measured ones, and within 25% four times in five, though small ones can be far off."}, "notes": ["The gradients are for atoms at rest. Vzz is the tensor's principal value of largest size. A coupling is the size of eQVzz/h, for the isotope's tabulated quadrupole moment Q (Stone, IAEA, INDC(NDS)-0833, 2021). A site's number counts its element's sites in the structure's order.", "Spin–orbit coupling is left out, which can move the gradients at and beside W and Te. In our tests it moved some heavy elements' by next to nothing, and Bi's in Bi₂Se₃ by over half.", "We haven't compared a gradient at W1 and W2 with measurement, so the known error doesn't cover it."], "caution": "The crystal's structure or ground state is in some doubt; see the notes after the results.", "structure": {"cell": {"a": 3.324, "c": 26.468}, "sites": [["W", "1a", 0, 0, 0], ["W", "1b", "1/3", "2/3", 0.2622], ["Mo", "1a", 0, 0, 0.5145], ["Mo", "1b", "1/3", "2/3", 0.7528], ["Te", "1a", 0, 0, 0.1908], ["Te", "1a", 0, 0, 0.3337], ["Se", "1a", 0, 0, 0.6905], ["Se", "1a", 0, 0, 0.8152], ["Se", "1b", "1/3", "2/3", 0.0626], ["Se", "1b", "1/3", "2/3", 0.9374], ["S", "1b", "1/3", "2/3", 0.4575], ["S", "1b", "1/3", "2/3", 0.5716]], "relaxed_in": "r²SCAN+rVV10", "starting_structure": "a calculated one from the Alexandria database"}, "values": {"sites": {"W1": {"Vzz_1e21_V_per_m2": -18.1, "asymmetry": 0.0}, "W2": {"Vzz_1e21_V_per_m2": -9.12, "asymmetry": 0.0}, "Mo1": {"Vzz_1e21_V_per_m2": -9.41, "asymmetry": 0.0, "isotope": "95Mo", "quadrupole_coupling_size_MHz": 5.01, "highest_NQR_line_MHz": 1.5}, "Mo2": {"Vzz_1e21_V_per_m2": -7.44, "asymmetry": 0.0, "isotope": "95Mo", "quadrupole_coupling_size_MHz": 3.96, "highest_NQR_line_MHz": 1.19}, "Te1": {"Vzz_1e21_V_per_m2": -14.4, "asymmetry": 0.0}, "Te2": {"Vzz_1e21_V_per_m2": -14.5, "asymmetry": 0.0}, "Se1": {"Vzz_1e21_V_per_m2": -10.8, "asymmetry": 0.0}, "Se2": {"Vzz_1e21_V_per_m2": -10.7, "asymmetry": 0.0}, "Se3": {"Vzz_1e21_V_per_m2": -8.55, "asymmetry": 0.0}, "Se4": {"Vzz_1e21_V_per_m2": -8.85, "asymmetry": 0.0}, "S1": {"Vzz_1e21_V_per_m2": -5.98, "asymmetry": 0.0, "Vzz_axis": "along c", "isotope": "33S", "quadrupole_coupling_size_MHz": 10.0, "highest_NQR_line_MHz": 5.02}, "S2": {"Vzz_1e21_V_per_m2": -6.18, "asymmetry": 0.0, "Vzz_axis": "along c", "isotope": "33S", "quadrupole_coupling_size_MHz": 10.4, "highest_NQR_line_MHz": 5.19}}}, "ground_state": {"method": "r²SCAN+rVV10", "program": "dft", "energy_above_hull_meV_per_atom": 80, "magnetic_order": "none"}, "notes_on_the_results": {"notes": ["By Löwdin's projections, S1's p orbital along the axis of Vzz holds 1.56 electrons, and the two across it 1.40 each on average; S2's p orbital along the axis of Vzz holds 1.56 electrons, and the two across it 1.40 each on average. These counts move charge from anions to cations, so they compare only between sites with like neighbours, and to about 0.03 electron. In our tests an imbalance of under 0.2 electron followed the gradient poorly.", "At W1, W2, Mo1, Mo2, Te1, Te2, Se1, Se2, Se3 and Se4, a coarser mesh of k-points may change the gradient by up to a quarter, or by 0.04 × 10²¹ V/m² where it is small.", "The remaining notes are on the crystal's structure and ground state.", "The crystal's relaxation moved far from the starting structure.", "Another structure of this formula, one from the Materials Project in space group P3m1 too but with its atoms arranged differently, lies 34 meV per atom below the crystal.", "The ground state's bands, in r²SCAN+rVV10, touch or overlap only slightly, and that functional can close a real gap."]}, "run_times": {"this_property": ["r²SCAN+rVV10 single point with electric field gradients, 2 runs (12 atoms): 25 s (441 k-points) and 36 s (900 k-points) on 16 vCPUs (AMD EPYC).", "r²SCAN+rVV10 single point (12 atoms, 441 k-points): 31 s on 16 vCPUs (AMD EPYC).", "Together these used 25 vCPU-minutes."]}}